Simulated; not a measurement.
{"formula": "ZrMo2Al4", "space_group": "I4/mmm", "property": "optical response and colour of a metal", "method": {"name": "r²SCAN", "program": "dft", "known_error": "In our tests on 21 metals, its reflectance near 633 nm missed the measured one by 4 percentage points in the median, but by 19 to 28 in copper, TiN and AuAl₂, and in an earlier test by 38 in VN."}, "notes": ["The spectrum is that of independent particles, without local fields or spin–orbit coupling. The free electrons' damping isn't calculated, but taken as 0.1 eV. The transitions between bands are smeared by 0.1 eV, and their lifetimes, which would smooth peaks and dips, are left out.", "A reflectance is a flat surface's at normal incidence, and the colour is that of its mirror reflection in daylight. They and ε are means over polarisations. The film is free-standing and has that mean ε, and the sunlight is AM1.5G. The sphere is far smaller than the wavelength, and a value for a range is a mean over photon energy.", "The lowest plasmon is taken as the first energy at which ε₁ rises through zero with an ε₂ under 2, or under 5 if that zero is sharp. The strongest peak of energy loss can lie far higher. Over 8 eV ε₁ often grazes zero, so the plasmon can be many eV wide, and another zero could have counted. Its energy hasn't been tested against measurement."], "structure": {"cell": {"a": 6.599, "c": 5.271}, "sites": [["Zr", "2a", 0, 0, 0], ["Mo", "4d", 0, 0.5, 0.25], ["Al", "8h", 0.3042, 0.3042, 0]], "relaxed_in": "r²SCAN", "starting_structure": "a calculated one, made by putting other elements into a structure from the Materials Project or the Crystallography Open Database and relaxing it with the learned potential PET-OMat"}, "values": {"unscreened_plasma_energy_of_free_electrons_eV": 3.35, "least_unscreened_plasma_energy_over_polarisations_eV": 3.27, "polarisation_of_plasmon_and_onset": "none, as they are those of the mean ε", "lowest_plasmon_eV": 17.82, "interband_onset_eV": null, "reflectance_percent": {"450 nm": 44, "550 nm": 50, "633 nm": 51, "650 nm": 52}, "permittivity_at_633_nm": {"ε1": 0.11, "ε2": 17}, "interband_ε2": {"0.5 eV": 80, "0.75 eV": 54, "1 eV": 35, "1.25 eV": 32, "1.5 eV": 26, "2 eV": 17, "3 eV": 11, "5 eV": 11}, "colour_CIELAB": {"L*": 75, "a*": 1, "b*": 6, "C*": 6}, "sunlight_absorbed_by_an_opaque_piece_percent": 44, "daylight_through_a_10_nm_film_percent": 29, "width_of_hyperbolic_range_eV": 0.0, "absorption_of_a_small_sphere_in_water_um2_per_um3": {"400 to 700 nm": 17, "700 to 1350 nm": 5.0}, "mean_interband_ε2_from_800_to_2500_nm": 43}, "ground_state": {"method": "r²SCAN", "program": "dft", "energy_above_hull_meV_per_atom": 35, "magnetic_order": "none"}, "notes_on_the_results": {"notes": ["The free electrons' plasma energy is 3.35 eV (3.3 across c and 3.5 along c). The mean ε₁ first rises through zero at 1.21 eV, but with an ε₂ of 32 that is too damped to count as a plasmon. The lowest zero that is sharp, or has little loss, is the plasmon at 17.82 eV.", "Up to 8 eV, the mean ε₂ of the transitions between bands has local peaks of 15 at 4.2 eV and 13 at 5.8 eV. It is already over 1 at 0.3 eV, the lowest energy that is looked at, so no onset is given. A clear window, in which it stays under 1 just above the plasmon, is looked for only where the plasmon lies under 5 eV.", "At 633 nm, by axis, ε is −1.5 + 14i across c and 3.3 + 22i along c. Depending on the polarisation, it reflects 50% across c and 53% along c, a contrast of 2 points by the unrounded values.", "Between 0.5 and 5 eV, a small sphere of it in water absorbs with its most prominent peak at 3.48 eV, where its cross-section for each volume is 23 μm² per μm³ and ε is 2.9 + 10i for the polarisation that absorbs most. By 5 eV that cross-section has risen further, to 44. The sphere's plasmon needs ε₁ near −3.5 and a small ε₂.", "From 0.97 eV to 2.40 eV, ε₁ is negative for one polarisation and positive for another, and that is the widest of several such stretches. But to count as hyperbolic it has to be larger in size than ε₂ in both, and no such range is 0.05 eV wide. Within that stretch it comes nearest at 1.64 eV, where ε is −9.6 + 23i across c and 5.3 + 23i along c."]}, "run_times": {"this_property": ["r²SCAN single point with independent-particle optics (7 atoms, 8×8×8 k-mesh, 77 bands, k·p interpolation between the k-points): 33 s on 4 vCPUs (AMD EPYC)."]}}